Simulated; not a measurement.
{"formula": "Tl3TaS4", "space_group": "I-43m", "property": "barrier to an ion's migration", "of": {"ion": "Tl", "charge": 1, "mechanism": "interstitial", "path": "the easiest"}, "method": {"name": "HSE06 in a supercell, on paths from nudged elastic bands in the learned potential PET-MAD", "program": "The DFT code, with UPET 0.3.1 and ASE 3.30 for the paths", "known_error": "In our tests on 21 barriers of charged defects in insulators, nearly all of them vacancies, HSE06 missed the measured one by 0.16 eV on average and was too low in 17, where r²SCAN missed by 0.13 eV."}, "notes": ["The barrier is the least energy, above the lowest form of one isolated interstitial, at which the hops that were found join into an endless path. The energy to make the interstitial, its binding to other defects, and zero-point motion are left out.", "The supercell has 64 atoms and repeats every 13.3 Å, with the crystal's lattice held. The interstitial is made by adding Tl⁺, against a uniform background charge, so no polaron goes with it. The lattice is r²SCAN+rVV10's, and HSE06's own could give another barrier. Nothing is added to HSE06 for the dispersion forces that the ground state's method has. The potential has no notion of charge, so its own energies may be those of another charge.", "The potential's own figures and the hops' lengths come from structures that the learned potential PET-MAD relaxed and DFT didn't. The potential was trained on r²SCAN, and has no notion of charge.", "HSE06 samples the supercell's whole zone with one special k-point.", "The limiting hop is that of DFT's path, and needn't be the one that sets the potential's own barrier.", "The search follows a limited number of forms and hops, and can miss a lower path.", "Fixed settings of the search for hops, unless a run says otherwise: BFGS relaxes the defect's forms to 0.015 eV/Å or for 150 steps, whichever comes first. Each hop is first relaxed halfway along, in up to 5 of the roomiest ways past the atoms in between. Only hops that may bear on a barrier, and a few more, get a band, by one of those ways. Another way gets one only if its middle lies below that band's top, so a lower way can be missed. A band starts with 5 to 9 images between its ends, and has springs of 1 eV/Å² and the improved tangent. FIRE moves it to 0.3 eV/Å or for 25 steps, and then, with its top image climbing and looser limits for the others, to 0.04 eV/Å or for 80 steps. A band that passes a resting place is split there. A top image that hasn't settled is then moved on its own, by BFGS. A hop is given up if its ends relax to other places, if over 0.12 eV/Å is left on its top image, or if an atom jumps over 2.2 Å between images. In a larger cell BFGS relaxes each form and saddle to 0.01 eV/Å or for 110 steps, with a saddle kept from moving along its unstable mode, or along its band if none is found. It counts as lost there if its fastest atom's distance to one of its 4 nearest neighbours changes by over 0.3 Å. Any band still running 120 minutes into the search is stopped, and so is any relaxation at 180 minutes.", "Fixed settings of the denser bands in PET-MAD: up to 12 hops that still have no saddle, and may decide the easiest path or the barrier that was asked for, get such bands from two starts, and keep the lower. Those have 7 to 35 images between their ends, whatever number the run has set, and springs of 5 eV/Å². FIRE moves them whole for up to 250 steps, and only then do their top images climb, by BFGS. They are given up 220 minutes into the search, and in this potential the search's other two limits on time are 180 minutes longer than usual.", "Fixed settings of DFT's correction of a hop: it takes up to 10 quasi-Newton steps, which start from the potential's force constants and move no atom over 0.2 Å. They end once the next is predicted to change the energy by under 0.02 eV, or 0.06 after the last that is allowed, and that change is added. A saddle whose first forces reach 0.15 eV/Å (rms) is also tested by a step off it, if any step is left. HSE06 takes its own such steps after the semilocal functional's, from that one's geometry and force constants wherever it has settled the cell.", "The values leave out spin–orbit coupling.", "The remaining notes are on the crystal's structure and ground state.", "The gap in r²SCAN+rVV10 is typically 20 to 30% too narrow, by our tests.", "With spin–orbit coupling a gap in r²SCAN+rVV10 is usually too narrow, so it needn't be nearer the real one than the gap without."], "caution": "Some of these results are doubtful; see the notes after them.", "structure": {"cell": {"a": 7.652}, "sites": [["Tl", "6b", 0, 0.5, 0.5], ["Ta", "2a", 0, 0, 0], ["S", "8c", 0.1718, 0.1718, 0.1718]], "relaxed_in": "r²SCAN+rVV10", "starting_structure": "a measured one from the Crystallography Open Database"}, "values": {"barrier_eV": 0.03, "path_crosses_the_crystal": "in all three directions", "hops_calculated_in_DFT": [{"between": "form A and form A", "atoms_move_by_Å": [2.59, 1.49, 1.49], "saddle_above_the_lowest_form_eV": 0.03}, {"between": "form A and form A", "atoms_move_by_Å": [2.36, 2.36, 1.49, 1.49], "saddle_above_the_lowest_form_eV": 0.06}, {"between": "form A and form B", "length_Å": 1.06, "saddle_above_the_lowest_form_eV": 0.13}], "energy_above_the_lowest_form_eV": {"form A": 0.0, "form B": 0.12}, "neighbours_of_the_ion_that_moves_farthest": {"at_the_limiting_saddle": "3 S at 2.84 to 3.09 Å, 1 more S at 3.34 Å and 3 Ta at 3.84 to 4.27 Å", "nearest_other_atom_there": "Tl at 3.04 Å", "nearest_S_there_had_they_not_moved": "2.59 to 3.18 Å"}, "by_the_learned_potential_alone": {"barrier_without_size_correction_eV": 0.06, "energies_along_the_limiting_hop_without_size_correction_eV": [0.0, 0.07, 0.09, 0.09, 0.07, 0.09, 0.1, 0.07, 0.01], "limiting_hop_bows_by_Å": 0.3}}, "ground_state": {"method": "r²SCAN+rVV10", "program": "dft", "energy_above_hull_meV_per_atom": 0, "magnetic_order": "none"}, "notes_on_the_results": {"notes": ["As the potential relaxes it in this supercell, without DFT, the interstitial can rest in several forms. Form A is a pair of Tl atoms 3.02 Å apart, in place of one on a site of Tl. Form B, which is 0.05 eV higher, is spread out, with 3 Tl atoms off their sites in place of 2, whose sites span 3.83 Å.", "The barrier isn't corrected for the strain between the defect and its periodic copies, which is often worth 0.1 eV. The potential's correction, from a cell of 256 atoms (21.6 Å), wasn't applied, since not every form and saddle could be followed into that cell.", "For comparison, r²SCAN+rVV10 by the DFT code puts the limiting saddle 0.04 eV above the same form of the interstitial, in the same supercell, where HSE06 has 0.03.", "On the interstitial as r²SCAN+rVV10 had relaxed it, HSE06 found forces of 0.12 eV/Å (rms), and took 1 step, which moved atoms by up to 0.03 Å. On the saddle as r²SCAN+rVV10 had relaxed it, HSE06 found forces of 0.12 eV/Å (rms), and took 1 step, which moved atoms by up to 0.06 Å.", "Of 11 candidate hops, the potential has a finished band for 9. The search dropped 1 of the 11 beforehand, for lying over about 5 eV halfway or for sliding to another resting place. With no correction for the cell's size, it has the limiting hop's top at 0.10 eV. The lowest hops that this calculation left to the potential are one from form B to form B, in which 5 atoms move, but not in step, by 2.72, 1.98, 1.87, 1.16 and 1.06 Å, with its top at 0.08 eV; one from form A to form B, in which 4 atoms move together, by 2.93, 1.49, 1.16 and 1.06 Å, at 0.08 eV; one from form B to form B, in which 4 atoms move together, by 2.28, 2.11, 1.06 and 1.06 Å, at 0.09 eV. Those with no finished band include one from form A to form A, in which 3 atoms move, by 3.34, 1.49 and 1.49 Å, whose roughly relaxed middle lies at 0.27 eV.", "To the potential this lattice is squeezed, with a mean pressure of 0.9 GPa, which can shift its own values.", "In the supercell the potential has 0.06 eV for the saddle that limits its own easiest path, and on the same structures, with no atom moved, a second potential, PET-OMat, has 0.12 eV."]}, "run_times": {"this_property": ["HSE06 single point, 11 runs: from 9 s (8 atoms, 3×3×3 k-mesh) to 93 s (65 atoms, 1 k-point, charged cell) on 16 vCPUs (AMD EPYC), summing to 15 min.", "The learned potential PET-MAD, relaxations and nudged elastic bands for an interstitial's hops, then single points of the smaller cell in PET-OMat (65 atoms, at least 9 paths, minima and saddles relaxed again with 257 atoms): 8.2 min on 16 vCPUs (Intel Xeon).", "The learned potential PET-MAD, finite-difference Hessian to precondition DFT's steps, 5 runs (65 atoms): 55 to 73 s each on 4 vCPUs (AMD EPYC), summing to 5.4 min.", "r²SCAN+rVV10 single point, 9 runs (65 atoms, 1 k-point, charged cell): 27 to 33 s each on 4 vCPUs (AMD EPYC), summing to 4.6 min.", "Together these used 6.8 vCPU-hours."]}}